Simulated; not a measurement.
{"formula": "Nb13Ru3", "space_group": "Amm2", "property": "orbital make-up of the electronic states", "method": {"name": "r²SCAN, with Löwdin's projections of the states", "program": "our DFT code", "known_error": "In our tests on 61 crystals, our DFT code and VASP agreed within 0.05 eV on a centre and 1 point on a share nine times in ten, but another choice of orbitals often changes a share by 10 to 60% of itself, and typically moves a centre by 0.1 eV, or by 0.3 for an early metal's d and 0.7 for a metal's p."}, "notes": ["Our DFT code projects the states on free atoms' orbitals, made orthogonal by Löwdin's method, and our own script averages over energy, so counts and shares are approximate.", "A shell's centre is the mean energy of the middle 80% of its filled states, over all its element's atoms, and its marks are the means around their 10% and 90% points. Its count includes its share of the bonds, so a formally empty shell has one too.", "Energies are from the Fermi level, and states are counted down to −12 eV, or −17 for Nb 4d. A shell may have gaps between its marks, so its centre is a mean and needn't be a level. Weight in a distant band can pull a mark far out, and the centre too.", "Densities of states are of both spins, and are converged to about 5%, except beside narrow peaks and in dips. Those at the Fermi level are averaged over about 0.1 eV, so beside a steep edge they take in its tail.", "The rest of the states lies in shells that aren't named, such as most elements' outer s, or in no orbital, as between the atoms. Most metals' empty p shells aren't projected on, so their neighbours' counts and shares take in part of that weight."], "values": {"filled_shells": {"Nb 4d": {"electrons_per_atom": 4.2, "centre_eV": -2.01, "lower_mark_eV": -3.8, "upper_mark_eV": -0.5}, "Ru 4d": {"electrons_per_atom": 7.2, "centre_eV": -2.78, "lower_mark_eV": -4.1, "upper_mark_eV": -1.0}}, "states_at_the_fermi_level_per_eV_per_atom": 0.62, "mean_states_per_eV_per_atom_in_ranges_from_the_fermi_level": {"−1.5 to 0 eV": 1.19, "−0.3 to 0 eV": 0.8, "0 to 0.3 eV": 0.55, "0 to 1.5 eV": 0.75}, "shares_at_the_fermi_level_percent": {"Nb 4d": 70, "Ru 4d": 13, "the rest": 17}, "states_at_the_fermi_level_per_eV_per_atom_of_its_element": {"Nb 4d": 0.54, "Ru 4d": 0.43}}, "structure": {"cell": {"a": 6.499, "b": 9.167, "c": 9.173}, "sites": [["Nb", "2a", 0, 0, 0], ["Nb", "2a", 0, 0, 0.4894], ["Nb", "2b", 0.5, 0, 0.0004], ["Nb", "4c", 0.2528, 0, 0.7461], ["Nb", "4d", 0, 0.2472, 0.2455], ["Nb", "4e", 0.5, 0.2392, 0.2505], ["Nb", "8f", 0.2532, 0.2461, 0.4973], ["Ru", "2b", 0.5, 0, 0.5108], ["Ru", "4c", 0.2462, 0, 0.2443]], "relaxed_in": "r²SCAN", "starting_structure": "a calculated one from the Alexandria database"}, "ground_state": {"method": "r²SCAN", "program": "our DFT code", "energy_above_hull_meV_per_atom": 29, "magnetic_order": "none"}, "notes_on_the_results": {"notes": ["Within 1.5 eV of the Fermi level the density of states, per eV and atom and averaged over about 0.1 eV, is highest (1.35) at −1.15 eV. Within 1.5 eV of the Fermi level it is lowest (0.53) at +0.20 eV."]}, "run_times": {"this_property": ["Our DFT code, r²SCAN single point with density of states (16 atoms, 6×6×6 k-mesh, 10×10×10 k-mesh for the density of states): 67 s on 16 vCPUs (AMD EPYC)."]}}